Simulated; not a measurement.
{"formula": "Mg7Ni2Cu2", "space_group": "C2/m", "property": "Bader charges", "method": {"name": "r²SCAN, with Bader's analysis of the density", "program": "our DFT code", "known_error": "In our tests on over 100 crystals, our DFT code's and VASP's mean charges of an element differed by 0.01 e in the median, and by about 0.3 e at most, in perchlorates, where our DFT code's match a calculation with all the electrons."}, "notes": ["Sites are numbered by element in the order of the structure's list, and are given only where an element's atoms differ by 0.05 e or more.", "A Bader charge is not an oxidation state: in a salt it's usually smaller, and in an alloy it also counts how the atoms share the space.", "Our own script averages the atoms' charges, and gives any maximum of the density on a bond between two like atoms of a non-metal or metalloid to those atoms.", "Electrons between the atoms, as in an electride, count as an atom's unless the density has a maximum there."], "values": {"mean_charges_e": {"Mg": 1.39, "Ni": -2.21, "Cu": -2.65}, "charges_of_unlike_sites_e": {"Mg1": 1.06, "Mg2": 1.44, "Mg3": 1.45}, "mean_basin_volumes_Å3": {"Mg": 7.6, "Ni": 29.9, "Cu": 34.4}}, "structure": {"cell": {"a": 6.811, "b": 7.979, "c": 6.919, "beta": 104.63}, "sites": [["Mg", "2a", 0, 0, 0], ["Mg", "4i", 0.1755, 0, 0.433], ["Mg", "8j", 0.2117, 0.3053, 0.1993], ["Ni", "4h", 0, 0.3174, 0.5], ["Cu", "4i", 0.3943, 0, 0.1696]], "relaxed_in": "r²SCAN", "starting_structure": "a calculated one from the Alexandria database"}, "ground_state": {"method": "r²SCAN", "program": "our DFT code", "energy_above_hull_meV_per_atom": 87, "magnetic_order": "none"}, "run_times": {"this_property": ["Our DFT code, r²SCAN single point with Bader charges (11 atoms, 600 k-points): 20 s on 16 vCPUs (Intel Xeon)."]}}